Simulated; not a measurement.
{"formula": "Sr3Fe2TeO9", "space_group": "P-3m1", "property": "infrared spectrum", "method": {"name": "r²SCAN+U (U = 2.5 eV on Fe), from the harmonic vibrations at Γ and the Born charges, with those charges from Berry phases, and with the electronic permittivity in HSE06", "program": "dft", "known_error": "In our tests of r²SCAN on 200 measured infrared and Raman lines of 41 crystals, half of the frequencies were within 1.6% and nine in ten within 7%, soft ones worst, but no intensity was compared with a measurement; none of those tests was on a magnet."}, "notes": ["In our tests HSE06's electronic permittivity was 5% below the measured one in MnO, and 7 to 25% below PBEsol+U's in four oxides.", "By symmetry, the optical modes are 4A1g + 5Eg, seen in Raman spectra alone; 7A2u + 9Eu, seen in infrared spectra alone; and 2A1u + A2g, seen in neither.", "Only a few kinds of bond are examined in naming a mode's motion, so it may also stretch others.", "The lines are at their harmonic, transverse frequencies. Stability away from Γ wasn't calculated. Intensities are areas, averaged over directions and for a mole of the formula as it's written. A relative one has the largest as 100, and is null where symmetry forbids the line. Brackets give the direction of the field that is absorbed. Only the main shares of the kinetic energy are given.", "The values leave out spin–orbit coupling.", "The remaining notes are on the crystal's structure and ground state.", "In our tests on oxides, the gap in r²SCAN with a U missed measured ones by 0.5 eV on average, and was about as often too wide as too narrow.", "r²SCAN+U can choose the wrong magnetic order, or give one to a crystal that really has none."], "values": {"infrared_active_lines": 16, "strongest_line_cm-1": 651, "its_intensity_km_per_mol": 3074, "total_intensity_km_per_mol": 13437, "highest_polar_longitudinal_frequency_cm-1": 788, "lines": [{"frequency_cm-1": 45, "symmetry": "A2g", "relative_intensity": null, "raman_active": false, "kinetic_energy": "O 100%"}, {"frequency_cm-1": 54, "symmetry": "Eg", "relative_intensity": null, "raman_active": true, "kinetic_energy": "O 98%"}, {"frequency_cm-1": 93, "symmetry": "Eu (⊥ c)", "relative_intensity": 17, "raman_active": false, "kinetic_energy": "Sr 43%, O 34%, Te 17%"}, {"frequency_cm-1": 102, "symmetry": "A1u", "relative_intensity": null, "raman_active": false, "kinetic_energy": "O 100%"}, {"frequency_cm-1": 109, "symmetry": "A1g", "relative_intensity": null, "raman_active": true, "kinetic_energy": "Sr 93%"}, {"frequency_cm-1": 112, "symmetry": "A2u (∥ c)", "relative_intensity": 8, "raman_active": false, "kinetic_energy": "Sr 80%"}, {"frequency_cm-1": 118, "symmetry": "Eu (⊥ c)", "relative_intensity": 1, "raman_active": false, "kinetic_energy": "O 46%, Sr 44%"}, {"frequency_cm-1": 120, "symmetry": "Eg", "relative_intensity": null, "raman_active": true, "kinetic_energy": "Sr 97%"}, {"frequency_cm-1": 132, "symmetry": "Eu (⊥ c)", "relative_intensity": 31, "raman_active": false, "kinetic_energy": "Sr 67%, O 19%"}, {"frequency_cm-1": 134, "symmetry": "A2u (∥ c)", "relative_intensity": 14, "raman_active": false, "kinetic_energy": "Sr 70%, O 18%"}, {"frequency_cm-1": 234, "symmetry": "Eu (⊥ c)", "relative_intensity": 52, "raman_active": false, "kinetic_energy": "O 61%, Fe 36%"}, {"frequency_cm-1": 235, "symmetry": "A2u (∥ c)", "relative_intensity": 21, "raman_active": false, "kinetic_energy": "Fe 65%, O 22%"}, {"frequency_cm-1": 248, "symmetry": "A1u", "relative_intensity": null, "raman_active": false, "kinetic_energy": "O 100%"}, {"frequency_cm-1": 251, "symmetry": "Eu (⊥ c)", "relative_intensity": 21, "raman_active": false, "kinetic_energy": "O 86%"}, {"frequency_cm-1": 302, "symmetry": "Eg", "relative_intensity": null, "raman_active": true, "kinetic_energy": "Fe 96%"}, {"frequency_cm-1": 313, "symmetry": "A1g", "relative_intensity": null, "raman_active": true, "kinetic_energy": "Fe 87%"}, {"frequency_cm-1": 317, "symmetry": "A2u (∥ c)", "relative_intensity": 40, "raman_active": false, "kinetic_energy": "O 59%, Te 39%"}, {"frequency_cm-1": 331, "symmetry": "Eu (⊥ c)", "relative_intensity": 47, "raman_active": false, "kinetic_energy": "O 70%, Te 30%"}, {"frequency_cm-1": 380, "symmetry": "Eu (⊥ c)", "relative_intensity": 5, "raman_active": false, "kinetic_energy": "O 77%, Te 17%"}, {"frequency_cm-1": 396, "symmetry": "Eg", "relative_intensity": null, "raman_active": true, "kinetic_energy": "O 99%"}, {"frequency_cm-1": 421, "symmetry": "A1g", "relative_intensity": null, "raman_active": true, "kinetic_energy": "O 92%"}, {"frequency_cm-1": 430, "symmetry": "A2u (∥ c)", "relative_intensity": 0, "raman_active": false, "kinetic_energy": "O 84%"}, {"frequency_cm-1": 578, "symmetry": "Eu (⊥ c)", "relative_intensity": 25, "raman_active": false, "kinetic_energy": "O 92%", "motion": "stretches Fe–O"}, {"frequency_cm-1": 592, "symmetry": "Eg", "relative_intensity": null, "raman_active": true, "kinetic_energy": "O 99%", "motion": "stretches Te–O and Fe–O"}, {"frequency_cm-1": 651, "symmetry": "Eu (⊥ c)", "relative_intensity": 100, "raman_active": false, "kinetic_energy": "O 92%", "motion": "stretches Te–O and Fe–O"}, {"frequency_cm-1": 659, "symmetry": "A2u (∥ c)", "relative_intensity": 52, "raman_active": false, "kinetic_energy": "O 93%", "motion": "stretches Fe–O and Te–O"}, {"frequency_cm-1": 754, "symmetry": "A1g", "relative_intensity": null, "raman_active": true, "kinetic_energy": "O 99%", "motion": "stretches Te–O and Fe–O"}, {"frequency_cm-1": 786, "symmetry": "A2u (∥ c)", "relative_intensity": 0, "raman_active": false, "kinetic_energy": "O 94%", "motion": "stretches Fe–O"}]}, "structure": {"cell": {"a": 5.584, "c": 6.874}, "sites": [["Sr", "1a", 0, 0, 0], ["Sr", "2d", "1/3", "2/3", 0.3217], ["Fe", "2d", "1/3", "2/3", 0.8499], ["Te", "1b", 0, 0, 0.5], ["O", "3e", 0.5, 0, 0], ["O", "6i", 0.1622, 0.8378, 0.6605]], "relaxed_in": "r²SCAN+U (U = 2.5 eV on Fe)", "starting_structure": "a calculated one from the Materials Project"}, "ground_state": {"method": "r²SCAN+U", "program": "dft", "energy_above_hull_meV_per_atom": 0, "magnetic_order": "antiferromagnetic"}, "notes_on_the_results": {"notes": ["The Born charges, as means over directions and each element's atoms, are 2.54 for Sr, 4.11 for Fe, 5.42 for Te and −2.36 for O. A line's dipole needn't follow from the mean Born charges, since their principal values run from −3.72 to −1.76 for O."]}, "run_times": {"this_property": ["r²SCAN+U finite-difference Γ-point phonons with their ground state (15 atoms, 4×4×4 k-mesh, spin-polarised): 2.3 min on 16 vCPUs (AMD EPYC).", "r²SCAN+U single point with Berry-phase polarisation, 10 runs (15 atoms, 4×4×4 k-mesh, spin-polarised): 16 to 27 s each on 4 vCPUs (AMD EPYC), summing to 4.2 min.", "r²SCAN+U single point with Berry-phase polarisation, 3 runs (15 atoms, 4×4×4 k-mesh, spin-polarised): 11 to 13 s each on 16 vCPUs (AMD EPYC), summing to 36 s.", "HSE06 single point (15 atoms, 18 k-points, spin-polarised): 26 s on 16 vCPUs (AMD EPYC).", "HSE06 DFPT permittivity and Born charges with their ground state (15 atoms, 18 k-points, further k-points of its own for the field's response, spin-polarised): 3.9 min on 16 vCPUs (AMD EPYC).", "Together these used 2.2 vCPU-hours."]}}